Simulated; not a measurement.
{"formula": "Ca3Rh2Ge4", "space_group": "C2/m", "property": "electric field gradients and quadrupole couplings", "method": {"name": "r²SCAN", "program": "dft", "known_error": "In our tests on 74 crystals, 83 quadrupole couplings of various elements lay typically 10% from the measured ones, and within 25% four times in five, though small ones can be far off."}, "notes": ["The gradients are for atoms at rest. Vzz is the tensor's principal value of largest size. A coupling is the size of eQVzz/h, for the isotope's tabulated quadrupole moment Q (Stone, IAEA, INDC(NDS)-0833, 2021). A site's number counts its element's sites in the structure's order."], "caution": "Some of these results are doubtful; see the notes after them.", "values": {"sites": {"Ca1": {"Vzz_1e21_V_per_m2": -0.87, "asymmetry": 0.5, "Vzz_axis": "towards a neighbouring Ge", "isotope": "43Ca", "quadrupole_coupling_size_MHz": 0.856, "highest_NQR_line_MHz": 0.179}, "Ca2": {"Vzz_1e21_V_per_m2": -1.1, "asymmetry": 0.52, "Vzz_axis": "at 89° to its shortest bond (to Ge)", "isotope": "43Ca", "quadrupole_coupling_size_MHz": 1.09, "highest_NQR_line_MHz": 0.227}, "Rh": {"Vzz_1e21_V_per_m2": -4.47, "asymmetry": 0.76}, "Ge1": {"Vzz_1e21_V_per_m2": 11.8, "asymmetry": 0.69, "isotope": "73Ge", "quadrupole_coupling_size_MHz": 56.0, "highest_NQR_line_MHz": 8.97}, "Ge2": {"Vzz_1e21_V_per_m2": -10.5, "asymmetry": 0.78, "isotope": "73Ge", "quadrupole_coupling_size_MHz": 49.9, "highest_NQR_line_MHz": 7.88}}}, "structure": {"cell": {"a": 11.011, "b": 4.285, "c": 8.226, "beta": 106.84}, "sites": [["Ca", "2a", 0, 0, 0], ["Ca", "4i", 0.3864, 0, 0.306], ["Rh", "4i", 0.3082, 0, 0.6351], ["Ge", "4i", 0.1039, 0, 0.4071], ["Ge", "4i", 0.2767, 0, 0.9193]], "relaxed_in": "r²SCAN", "starting_structure": "a calculated one from the Alexandria database"}, "ground_state": {"method": "r²SCAN", "program": "dft", "energy_above_hull_meV_per_atom": 56, "magnetic_order": "none"}, "notes_on_the_results": {"notes": ["At Rh, Ge1 and Ge2, a coarser mesh of k-points may change the gradient by up to a quarter, or by 0.04 × 10²¹ V/m² where it is small."]}, "run_times": {"this_property": ["r²SCAN single point with electric field gradients, 2 runs (9 atoms): 27 s (1,152 k-points) and 30 s (2,304 k-points) on 16 vCPUs (AMD EPYC)."]}}